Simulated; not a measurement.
{"formula": "BaAuSnTe3", "space_group": "P2_1/m", "property": "Mössbauer parameters", "of": {"nucleus": "119Sn"}, "method": {"name": "r²SCAN+rVV10", "program": "dft", "known_error": "In our tests its isomer shifts missed 27 measured ones by 0.12 mm/s on average, and its splittings were typically a quarter off, and too large for tin(II)."}, "notes": ["The parameters are for atoms at rest. Velocities are for the γ ray of 23.87 keV. The splitting has the sign of eQVzz, for the excited level's tabulated quadrupole moment Q of −132 mb (Stone, IAEA, INDC(NDS)-0833, 2021).", "The isomer shift is against CaSnO₃ or SnO₂, from the density at the nucleus by a straight line that is fitted to the measured shifts of 27 sites. How well it ranks similar crystals hasn't been tested.", "Spin–orbit coupling is left out, which can move the gradients at and beside Au, Sn and Te. In our tests it moved some heavy elements' by next to nothing, and Bi's in Bi₂Se₃ by over half."], "values": {"sites": {"Sn": {"isomer_shift_mm_per_s": 3.09, "quadrupole_splitting_mm_per_s": 0.28, "Vzz_1e21_V_per_m2": -3.24, "asymmetry": 0.52, "Vzz_axis": "towards a neighbouring Te"}}}, "structure": {"cell": {"a": 9.411, "b": 4.441, "c": 9.918, "beta": 105.3}, "sites": [["Ba", "2e", 0.1807, 0.25, 0.234], ["Au", "2e", 0.0866, 0.25, 0.541], ["Sn", "2e", 0.6608, 0.25, 0.1309], ["Te", "2e", 0.1147, 0.25, 0.8699], ["Te", "2e", 0.5529, 0.25, 0.8175], ["Te", "2e", 0.7495, 0.25, 0.4591]], "relaxed_in": "r²SCAN+rVV10", "starting_structure": "a calculated one from the Alexandria database"}, "ground_state": {"method": "r²SCAN+rVV10", "program": "dft", "energy_above_hull_meV_per_atom": 78, "magnetic_order": "none"}, "notes_on_the_results": {"notes": ["By Löwdin's projections, Sn's valence shell holds 1.75 s and 1.99 p electrons, of which the p orbital along the axis of Vzz holds 0.68 electrons, and the two across it 0.66 each on average. These counts move charge from anions to cations, so they compare only between sites with like neighbours, and to about 0.03 electron. In our tests an imbalance of under 0.2 electron followed the gradient poorly. In a few test crystals an s electron was worth about +3.6 mm/s of shift, and a p electron −0.4."]}, "run_times": {"this_property": ["r²SCAN+rVV10 single point with electric field gradients, 2 runs (12 atoms): 19 s (240 k-points) and 28 s (480 k-points) on 16 vCPUs (AMD EPYC).", "r²SCAN+rVV10 single point (12 atoms, 240 k-points): 28 s on 16 vCPUs (AMD EPYC).", "Together these used 20 vCPU-minutes."]}}